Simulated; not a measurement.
{"series": "Loss of NEt2 from Sb(NEt2)Z2 as a radical, in the gas", "what_changes": "the ligand Z, which stays", "about": "These values are gathered from the members' own records, and the series may have further members that aren't given here. A pair of members is compared in the methods that have both. The methods disagree on it if two put it in opposite orders, each by more than any stated margin, and it's otherwise too close to tell if one is within that margin. Signs are counted likewise. A percentage is null where the mean size is within the margin. Agreement between methods doesn't show that they're right.", "quantities": [{"quantity": "the reaction's enthalpy at 298 K, in kJ/mol", "methods_and_checks": ["Single points, in Gaussian bases, on PBE0-D3(BJ) structures, with shared vibrational and spin–orbit terms. CCSD(T) is in a triple-zeta basis, with MP2's correction to quadruple zeta. A member may never have been made. The check that follows covers only the members that are marked as within it. On 36 measured main-group bond enthalpies (nearly all to H, halogens or alkyls, and none of them to Ga or In), ωB97M-V is off by a mean of 10 kJ/mol (3.1%), and passes the marks that were set beforehand."], "members": [{"member": "SbH2(NEt2) (Z = H)", "ωB97M-V": 194.2, "PBE0-D3(BJ)": 187.7, "r²SCAN-D4": 172.9, "ωB97M(2)": 205.8, "CCSD(T)": 202.7}, {"member": "SbMe2(NEt2) (Z = Me)", "ωB97M-V": 213.6, "PBE0-D3(BJ)": 204.2, "r²SCAN-D4": 189.8, "ωB97M(2)": 225.0, "CCSD(T)": 221.7}, {"member": "SbCl2(NEt2) (Z = Cl)", "ωB97M-V": 228.6, "PBE0-D3(BJ)": 221.9, "r²SCAN-D4": 209.6, "ωB97M(2)": 242.5, "CCSD(T)": 238.9}, {"member": "Sb(NEt2)3 (Z = NEt2, diethylamido)", "ωB97M-V": 227.1, "PBE0-D3(BJ)": 215.2, "r²SCAN-D4": 200.1, "ωB97M(2)": 235.7, "CCSD(T)": 234.7}], "agreement": {"margin": 4.0, "all methods": {"on_each_member's_sign": {"agree": 4, "disagree": 0}, "on_each_pair's_order": {"agree": 5, "disagree": 0, "too_close_to_tell": 1}}, "PBE0-D3(BJ) against ωB97M-V": {"on_each_member's_sign": {"agree": 4, "disagree": 0}, "on_each_pair's_order": {"agree": 5, "disagree": 0, "too_close_to_tell": 1}, "mean_difference": -8.62, "mean_absolute_difference_as_percent_of_the_mean_size": 4.0, "mean_absolute_difference_in_changes_between_members_as_percent_of_their_mean_size": 16.2}, "r²SCAN-D4 against ωB97M-V": {"on_each_member's_sign": {"agree": 4, "disagree": 0}, "on_each_pair's_order": {"agree": 5, "disagree": 0, "too_close_to_tell": 1}, "mean_difference": -22.8, "mean_absolute_difference_as_percent_of_the_mean_size": 10.6, "mean_absolute_difference_in_changes_between_members_as_percent_of_their_mean_size": 22.7}, "ωB97M(2) against ωB97M-V": {"on_each_member's_sign": {"agree": 4, "disagree": 0}, "on_each_pair's_order": {"agree": 5, "disagree": 0, "too_close_to_tell": 1}, "mean_difference": 11.4, "mean_absolute_difference_as_percent_of_the_mean_size": 5.3, "mean_absolute_difference_in_changes_between_members_as_percent_of_their_mean_size": 13.8}, "CCSD(T) against ωB97M-V": {"on_each_member's_sign": {"agree": 4, "disagree": 0}, "on_each_pair's_order": {"agree": 5, "disagree": 0, "too_close_to_tell": 1}, "mean_difference": 8.62, "mean_absolute_difference_as_percent_of_the_mean_size": 4.0, "mean_absolute_difference_in_changes_between_members_as_percent_of_their_mean_size": 7.3}}}, {"quantity": "the length of the bond that breaks, in Å", "methods_and_checks": ["Relaxed in PBE0-D3(BJ), in the DFT code. On 33 measured gas-phase bond lengths, PBE0-D3(BJ) is off by a mean of 0.009 Å (0.5%), and passes the marks that were set beforehand."], "members": [{"member": "SbH2(NEt2) (Z = H)", "PBE0-D3(BJ)": 2.036}, {"member": "SbMe2(NEt2) (Z = Me)", "PBE0-D3(BJ)": 2.028}, {"member": "SbCl2(NEt2) (Z = Cl)", "PBE0-D3(BJ)": 1.974}, {"member": "Sb(NEt2)3 (Z = NEt2, diethylamido)", "PBE0-D3(BJ)": 2.041}]}]}